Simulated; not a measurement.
{"formula": "CaMgNiF6", "space_group": "P-31c", "property": "refractive index and optical absorption", "method": {"name": "r²SCAN+U by independent particles, moved to HSE06's gap, without excitons, local fields, phonons or spin–orbit coupling", "program": "dft", "known_error": "We have no test on magnets, and in our tests on 54 other crystals with direct gaps over 1.2 eV, it missed the refractive index measured below the gap by 3% on average."}, "notes": ["In a magnet one shift for all transitions is crude, and those within an ion's own shell, which colour many such crystals, are missing.", "The onsets share the error of HSE06's gap. In our tests on 44 magnetic insulators of 3d metals, HSE06 missed the measured gap, mostly an edge of absorption, by 0.7 eV on average, and was usually too wide.", "Coordinates of k are in the reciprocal axes of the conventional cell.", "The remaining notes are on the crystal's structure and ground state.", "In our tests on five chlorides and bromides, the gap in r²SCAN with a U was up to 1.5 eV too narrow. We have tested no fluoride, whose gap may be several eV too narrow.", "r²SCAN+U can choose the wrong magnetic order, or give one to a crystal that really has none."], "caution": "The crystal's structure or ground state is in some doubt; see the notes after the results.", "structure": {"cell": {"a": 5.177, "c": 9.76}, "sites": [["Ca", "2b", 0, 0, 0], ["Mg", "2c", "1/3", "2/3", 0.25], ["Ni", "2d", "2/3", "1/3", 0.25], ["F", "12i", 0.0036, 0.3555, 0.139]], "relaxed_in": "r²SCAN+U (U = 2.4 eV on Ni)", "starting_structure": "a calculated one from the Alexandria database"}, "values": {"refractive_index_at_long_wavelengths": 1.44, "electronic_permittivity": 2.08, "refractive_index_at_589_nm": 1.45, "refractive_index_at_589_nm_by_polarisation": {"across c": 1.45, "along c": 1.44}, "birefringence_at_long_wavelengths": 0.01, "birefringence_at_589_nm": 0.011, "abbe_number": 92, "onset_of_direct_absorption_at_1_per_μm_eV": 6.74, "onset_above_band_gap_eV": 0.09, "onset_of_direct_absorption_at_10_per_μm_eV": 8.35, "direct_absorption_at_589_nm_per_μm": 0, "efficiency_of_an_ideal_solar_cell_0.5_μm_thick_by_direct_absorption_percent": 0.0}, "ground_state": {"method": "r²SCAN+U", "program": "dft", "energy_above_hull_meV_per_atom": 20, "magnetic_order": "ferromagnetic", "kind_of_order_is_decided_in_this_method": false}, "notes_on_the_results": {"notes": ["Every transition is moved up by 1.10 eV, which makes the least direct gap 6.66 eV, as in HSE06. That is also its band gap, to within 0.02 eV.", "The transition across r²SCAN+U's least direct gap, at a point near k = (0.55, −0.11, 0.23), is forbidden or nearly so: its Kane energy 2|p|²/m is under 0.01 eV. No transition at that point up to 3.0 eV higher has a mean Kane energy of 1 eV.", "The polarisations' onsets lie close together: their spread, from where one reaches 1 per μm to where all do, is 0.01 eV.", "Up to 14 eV, the mean ε₂, smoothed, has peaks of 1.2 at 10.3 eV and 1.7 at 12.1 eV.", "The remaining notes are on the crystal's structure and ground state.", "The magnetic order is undecided, since the lowest states are too close to rank with confidence."]}, "run_times": {"this_property": ["HSE06 single point with band energies (18 atoms, 32 k-points, bands at 4 k-points, spin-polarised): 59 s on 16 vCPUs (AMD EPYC).", "r²SCAN+U single point with independent-particle optics, 2 runs (18 atoms, 196 k-points, spin-polarised): 22 s (1 k-point for the optics, 56 empty bands) and 7.5 min (74 empty bands) on 16 vCPUs (AMD EPYC).", "Together these used 2.3 vCPU-hours."]}}